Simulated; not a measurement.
{"formula": "Ba2InSn8", "space_group": "P-1", "property": "plasma frequency and Fermi velocity", "method": {"name": "r²SCAN", "program": "The DFT code and BoltzTraP2 26.3.1", "known_error": "In our tests on 28 metals, its plasma frequencies missed the measured ones by 13% in the median and were mostly too high, most of all in the magnets Fe and FeSn, at 1.7 and 2.6 times the measured."}, "notes": ["BoltzTraP2 interpolated the bands from 2471 irreducible k-points. The sums over the Fermi surface are at 300 K, without spin–orbit coupling. The plasma frequency is Drude's, unscreened. All electrons are taken to have one mean free path λ, which isn't calculated. Correlations that make electrons heavier are left out.", "The remaining notes are on the crystal's structure and ground state.", "r²SCAN puts grey tin, the reference for Sn, about 0.1 eV per atom too far below white tin, the metal (against the real difference in Mehl et al., arXiv:2010.07168). So a metal's formation energy can be about 0.1 eV too high for each Sn atom, as our fit to measured intermetallics also finds, with a wide scatter. That changes its energy above the hull only where elemental Sn is a competing phase."], "caution": "The crystal's structure or ground state is in some doubt; see the notes after the results.", "values": {"plasma_frequency_eV": 2.48, "rms_fermi_velocity_1e5_m_per_s": 4.63, "resistivity_times_mean_free_path_1e-16_ohm_m2": 41.2, "lowest_plasma_frequency_eV": 2.09, "highest_plasma_frequency_eV": 2.94, "resistivity_times_mean_free_path_along_best_axis_1e-16_ohm_m2": 31.7, "resistivity_times_mean_free_path_along_worst_axis_1e-16_ohm_m2": 53.4}, "structure": {"cell": {"a": 6.767, "b": 7.006, "c": 9.209, "alpha": 73.05, "beta": 87.05, "gamma": 57.83}, "sites": [["Ba", "2i", 0.2413, 0.1961, 0.6532], ["In", "1a", 0, 0, 0], ["Sn", "2i", 0.0579, 0.1745, 0.2644], ["Sn", "2i", 0.3194, 0.717, 0.5343], ["Sn", "2i", 0.3055, 0.4424, 0.2111], ["Sn", "2i", 0.4852, 0.2325, 0.9661]], "relaxed_in": "r²SCAN", "starting_structure": "a calculated one from the Alexandria database"}, "ground_state": {"method": "r²SCAN", "program": "dft", "energy_above_hull_meV_per_atom": 97, "magnetic_order": "none"}, "notes_on_the_results": {"notes": ["The plasma frequency is 2.94 eV at 14° from [110], 2.32 at 8° from [1−11] and 2.09 at 13° from [1−1−1], with a root mean square of 2.48. On their own k-mesh, these sums have 0.35 states per eV and atom at the Fermi level.", "The resistivity times λ is 31.7 × 10⁻¹⁶ Ω m² at 11° from [110], 44.4 at 5° from [1−11] and 53.4 at 14° from [1−1−1], with a harmonic mean of 41.2.", "The remaining notes are on the crystal's structure and ground state.", "The crystal's relaxation moved far from the starting structure."]}, "run_times": {"this_property": ["r²SCAN single point with band energies, 8 runs (11 atoms, 144 k-points): from 22 s (bands at 123 k-points) to 71 s (bands at 884 k-points) on 16 vCPUs (AMD EPYC), summing to 5.8 min.", "BoltzTraP2, band interpolation and Boltzmann transport, 4 runs (11 atoms, 5 bands): from 3 s (123 irreducible k-points) to 29 s (2,471 irreducible k-points) on 4 vCPUs (AMD EPYC), summing to 41 s.", "Together these used 95 vCPU-minutes."]}}